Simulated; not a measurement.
{"formula": "Ta5Si3", "space_group": "I4/mcm", "property": "relaxed structure and ground state", "method": {"name": "r²SCAN", "program": "VASP 6.6.1", "in_general": "The crystal is relaxed with density functional theory in VASP, a plane-wave PAW code, using r²SCAN, a meta-GGA functional, with spin. DFT starts from a learned potential's guess (PET-MAD or PET-OMat) where that lies near the starting structure, and from the starting structure too where the guess goes far. A few collinear magnetic orders are tried wherever a moment survives, and the relaxation keeps the starting symmetry unless such an order lowers it. All this is at 0 K, for perfectly ordered crystals, without zero-point energy, spin–orbit coupling, a Hubbard U or long-range dispersion forces. VASP gives the energies, forces and stresses, and our own optimiser moves the atoms and the cell, with the stress corrected for the finite cutoff."}, "values": {"volume_Å3_per_atom": 15.77, "density_g_per_cm3": 13.02, "formation_energy_eV_per_atom": -0.662, "cohesive_energy_eV_per_atom": 7.35, "band_gap_eV": 0.0, "magnetic_order": "none"}, "structure": {"cell": {"a": 6.523, "c": 11.856}, "sites": [["Ta", "4c", 0, 0, 0], ["Ta", "16l", 0.1649, 0.6649, 0.15], ["Si", "4a", 0, 0, 0.25], ["Si", "8h", 0.3704, 0.8704, 0]], "relaxed_in": "r²SCAN", "starting_structure": "a measured one from the Crystallography Open Database", "before_relaxation": {"space_group": "I4/mcm", "cell": {"a": 6.517, "c": 11.873}, "sites": [["Ta", "4c", 0, 0, 0], ["Ta", "16l", 0.166, 0.666, 0.15], ["Si", "4a", 0, 0, 0.25], ["Si", "8h", 0.375, 0.875, 0]]}}, "measured": ["Measured at an unlisted temperature: a = 6.517 Å and c = 11.873 Å (Planseeberichte für Pulvermetallurgie 9, 54, 1961; COD 1528331). The relaxed volume is the same. In the measured cell, the relaxed fractional coordinates put every atom within 0.05 Å of its measured place. One Si atom's nearest Si in the measured crystal lies at 2.30 Å, and in the relaxed one those two lie 2.39 Å apart. Either the calculation or the measurement may be at fault, since published coordinates are often much less sure than the cell."], "notes_on_the_results": {"notes": ["Relaxed Ta₅Si₃: space group I4/mcm, 16 atoms in the primitive cell, 15.77 Å³ per atom, 13.02 g/cm³", "Neighbours: Ta1 has 6 Si (4 at 2.56 and 2 at 2.96 Å) and 8 Ta at 3.02 Å. Ta2 has 5 Si (1 at 2.60, 2 at 2.63 and 2 at 2.71 Å) and 10 Ta at 2.84 to 3.45 Å. Si1 has 10 Ta (8 at 2.71 and 2 at 2.96 Å). Si2 has 1 Si at 2.39 Å and 8 Ta (2 at 2.56, 2 at 2.60 and 4 at 2.63 Å).", "Formation energy: −0.662 eV per atom, from bcc Ta (space group Im-3m) and Si (space group Fd-3m).", "Cohesive energy: 7.35 eV per atom, from free atoms. The elements' own are Ta 7.90, Si 4.67. These all leave out spin–orbit coupling, which usually lowers a free atom's energy more than a bound one's, and so would probably lower the crystal's cohesive energy by up to about 0.28 eV per atom.", "Magnetism: no moments. No lower state came from starting with parallel spins.", "Band gap (r²SCAN): none, so it is a metal. The density of states at the Fermi level, averaged over about 0.1 eV, is 0.33 per eV per atom."]}, "run_times": {"this_calculation": ["VASP, r²SCAN single point, 3 runs (16 atoms, light settings): from 3.0 min (16 k-points, spin-polarised) to 7.2 min (5×5×5 k-mesh, spin-polarised) on 4 vCPUs (AMD EPYC), summing to 14 min.", "VASP, r²SCAN single point (16 atoms, 200 k-points): 3.0 min on 16 vCPUs (AMD EPYC).", "The learned potential PET-OMat, finite-difference Hessian to precondition DFT's relaxation, 2 runs (16 atoms): 7 to 8 s each on 4 vCPUs (Intel Xeon).", "VASP, r²SCAN relaxation, 2 runs (16 atoms): 2.3 min (75 k-points, 3 steps) and 3.2 min (200 k-points, 2 steps) on 16 vCPUs (Intel Xeon).", "VASP, r²SCAN single point with band energies (16 atoms, 200 k-points, bands at 61 k-points): 3.3 min on 16 vCPUs (Intel Xeon).", "Together these used 4.1 vCPU-hours."]}}